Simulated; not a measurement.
{"formula": "ZrO2", "space_group": "Pca2_1", "property": "a dopant's or impurity's charge states, levels and formation energy", "of": {"defect": "interstitial Cr"}, "series": ["Guests between the atoms in ZrO2 (Pca2_1)", "Cr between the atoms in different crystals"], "results": {"r²SCAN": {"method": {"name": "r²SCAN supercell at one k-point, searched from several starting structures in PBEsol, corrected for its size, and set against HSE06's band edges", "program": "VASP 6.6.1 for the supercells and the alignment of the band edges, and our DFT code for the host's permittivities, gap in HSE06 and competing phases, with our own scripts for the search, the relaxations and the size correction", "known_error": "As it's run here, against 10 measured levels of interstitials (all in Si or Ge), this method was 0.08 eV off on average, or 7% of the gap (18% at worst), where guessing mid-gap is 27% off. Any that it didn't find in the gap (2) count as at its edge. That passed our mark. The tests of the method as it's run here weren't blind: the calculation, and our rules for which values count, were refined after results on those cases had been seen, though nothing was fitted to them. Formation energies were checked only for 8 interstitial 3d metals in Si, and were 0.43 eV (16%) from measured ones on average, and mostly too low.", "formation_energies": "They are VASP's, and aren't shifted to our DFT code's, since no repeat in that code gave one. Only one of the host's elements is set by our DFT code's formation energy of the host. VASP's PAW files here are lighter, and on 247 binary compounds such files' formation energies differed from our DFT code's by 2% on average, but by up to 0.6 eV an ion in oxides."}, "values": {"stable_charges": null, "transition_levels": null, "formation_energy_with_fermi_level_at_valence_band_top_eV": null, "formation_energy_with_fermi_level_in_mid_gap_eV": null}}, "HSE06": {"method": {"name": "HSE06 supercell at one k-point, with the atoms relaxed from where r²SCAN left them after a search in PBEsol, and also from where the other hybrid did, and corrected for its size", "program": "Our DFT code, after the semilocal runs in VASP 6.6.1, with our own scripts for the search, the relaxations and the size correction", "known_error": "As it's run here, against 9 measured levels of interstitials (all in Si or Ge), this method was 0.13 eV off on average, or 12% of the gap (28% at worst), where guessing mid-gap is 26% off. Any that it didn't find in the gap (2) count as at its edge. That missed our pass mark, since it lacked over a fifth of the levels. It gave no value for 1 more. The tests of the method as it's run here weren't blind: the calculation, and our rules for which values count, were refined after results on those cases had been seen, though nothing was fitted to them."}, "values": {"stable_charges": null, "transition_levels": null}}, "DD-RSH-CAM": {"method": {"name": "DD-RSH-CAM supercell at one k-point, with the atoms relaxed from where r²SCAN left them after a search in PBEsol, and also from where the other hybrid did, and corrected for its size", "program": "Our DFT code, after the semilocal runs in VASP 6.6.1, with our own scripts for the search, the relaxations and the size correction", "known_error": "As it's run here, against 9 measured levels of interstitials (all in Si or Ge), this method was 0.23 eV off on average, or 20% of the gap (54% at worst), and mostly too high, where guessing mid-gap is 26% off. Any that it didn't find in the gap (2) count as at its edge. That missed our pass mark, since it lacked over a fifth of the levels. It gave no value for 1 more. The tests of the method as it's run here weren't blind: the calculation, and our rules for which values count, were refined after results on those cases had been seen, though nothing was fitted to them."}, "values": {"stable_charges": null, "transition_levels": null}}}, "explaining_quantities": {"about": "These are for the first supercell, and the charges that came out stable, except those whose energy is only an estimate. Each functional relaxes from the last one's structure, and stops once it's predicted to gain under 8 meV more (16 in r²SCAN, after its first step), so distances may be a few hundredths of an Å off its own minimum, or still the last one's. One k-point can split bonds that should be equal, by as much as 6% for a soft centre in a narrow gap, and so a splitting of that size doesn't show a real distortion. A guest's move off its site may be false too. Orbitals are Kohn–Sham ones at the supercell's one k-point, which misses the band edges, and count from that functional's own valence-band top with no correction for the cell's charge, so they aren't transition levels. The nearest atoms needn't all be bonded.", "host_band_edges_on_r²SCAN's_structure_with_the_mean_potentials_aligned": {"r²SCAN": {"valence_band_top_eV": 0.0, "conduction_band_bottom_eV": 4.39}, "HSE06": {"valence_band_top_eV": -0.73, "conduction_band_bottom_eV": 4.77}}, "r²SCAN": {"moments_and_shares": "within VASP's atomic spheres", "by_charge": {"+6": {"is_settled": false, "nearest_atoms_Å": {"O": [1.74, 1.82, 1.86, 1.86, 1.87, 1.92]}, "largest_move_of_a_host_atom_Å": 0.82, "the_cell's_moment_μB": 2, "moment_on_the_guest_μB": 1.02, "highest_filled_orbital": {"eV": -0.11, "percent_on_the_guest": 31}, "lowest_empty_orbital": {"eV": 0.57, "percent_on_the_guest": 2}}, "+5": {"is_settled": false, "nearest_atoms_Å": {"O": [1.77, 1.78, 1.81, 1.85, 1.85, 2.01]}, "largest_move_of_a_host_atom_Å": 0.83, "the_cell's_moment_μB": 1, "moment_on_the_guest_μB": 1.04, "highest_filled_orbital": {"eV": -0.06, "percent_on_the_guest": 45}, "lowest_empty_orbital": {"eV": 0.73, "percent_on_the_guest": 68}}, "+4": {"is_settled": false, "nearest_atoms_Å": {"O": [1.82, 1.85, 1.87, 1.9, 1.94, 1.98]}, "largest_move_of_a_host_atom_Å": 0.75, "the_cell's_moment_μB": 2, "moment_on_the_guest_μB": 1.74, "highest_filled_orbital": {"eV": 0.27, "percent_on_the_guest": 58}, "lowest_empty_orbital": {"eV": 1.12, "percent_on_the_guest": 72}}, "+3": {"is_settled": false, "nearest_atoms_Å": {"O": [1.89, 1.93, 1.94, 1.96, 1.96, 1.99]}, "largest_move_of_a_host_atom_Å": 0.73, "the_cell's_moment_μB": 3, "moment_on_the_guest_μB": 2.46, "highest_filled_orbital": {"percent_on_the_guest": 70}, "lowest_empty_orbital": {"eV": 3.53, "percent_on_the_guest": 51}}, "+2": {"is_settled": false, "nearest_atoms_Å": {"O": [1.91, 1.95, 1.99, 2.0, 2.03, 2.09]}, "largest_move_of_a_host_atom_Å": 0.59, "the_cell's_moment_μB": 2, "moment_on_the_guest_μB": 1.74, "highest_filled_orbital": {"eV": 2.62, "percent_on_the_guest": 61}, "lowest_empty_orbital": {"eV": 3.52, "percent_on_the_guest": 53}}, "+1": {"is_settled": false, "nearest_atoms_Å": {"O": [1.95, 1.98, 2.02, 2.03, 2.09, 2.17]}, "largest_move_of_a_host_atom_Å": 0.44, "the_cell's_moment_μB": 1, "moment_on_the_guest_μB": 0.97, "highest_filled_orbital": {"eV": 2.68, "percent_on_the_guest": 63}, "lowest_empty_orbital": {"eV": 4.14, "percent_on_the_guest": 38}}, "0": {"is_settled": false, "nearest_atoms_Å": {"O": [1.95, 1.98, 2.01, 2.02, 2.08]}, "largest_move_of_a_host_atom_Å": 0.3, "the_cell's_moment_μB": 2, "moment_on_the_guest_μB": 1.46, "highest_filled_orbital": {"eV": 3.06, "percent_on_the_guest": 55}, "lowest_empty_orbital": {"eV": 3.95, "percent_on_the_guest": 21}}, "-1": {"is_settled": false, "nearest_atoms_Å": {"O": [1.96, 2.0, 2.02, 2.02, 2.07]}, "largest_move_of_a_host_atom_Å": 0.37, "the_cell's_moment_μB": 1, "moment_on_the_guest_μB": 1.01, "highest_filled_orbital": {"eV": 3.03, "percent_on_the_guest": 56}, "lowest_empty_orbital": {"eV": 4.11, "percent_on_the_guest": 32}}, "-2": {"is_settled": false, "nearest_atoms_Å": {"O": [2.0, 2.01, 2.03, 2.06, 2.07], "Zr": [2.44, 2.49]}, "largest_move_of_a_host_atom_Å": 0.44, "the_cell's_moment_μB": 0, "highest_filled_orbital": {"eV": 3.29, "percent_on_the_guest": 60}, "lowest_empty_orbital": {"eV": 4.44, "percent_on_the_guest": 1}}}}, "HSE06": {"moments_and_shares": "Hirshfeld's and Voronoi's, in our DFT code", "by_charge": {"+6": {"is_settled": false, "nearest_atoms_Å": {"O": [1.67, 1.8, 1.82, 1.9, 1.91, 1.93]}, "largest_move_of_a_host_atom_Å": 0.87, "the_cell's_moment_μB": 2, "highest_filled_orbital": {"eV": -0.07, "percent_on_the_guest": 0}, "lowest_empty_orbital": {"eV": 2.01, "percent_on_the_guest": 2}}, "+4": {"is_settled": false, "nearest_atoms_Å": {"O": [1.83, 1.84, 1.87, 1.89, 1.92, 1.94]}, "largest_move_of_a_host_atom_Å": 0.79, "the_cell's_moment_μB": 2, "moment_on_the_guest_μB": 1.78, "highest_filled_orbital": {"eV": -0.09, "percent_on_the_guest": 10}, "lowest_empty_orbital": {"eV": 2.5, "percent_on_the_guest": 68}}, "+3": {"is_settled": false, "nearest_atoms_Å": {"O": [1.91, 1.93, 1.95, 1.95, 1.96, 1.97]}, "largest_move_of_a_host_atom_Å": 0.78, "the_cell's_moment_μB": 3, "moment_on_the_guest_μB": 2.57, "highest_filled_orbital": {"eV": 0.4, "percent_on_the_guest": 51}, "lowest_empty_orbital": {"eV": 5.0, "percent_on_the_guest": 35}}, "+2": {"is_settled": false, "nearest_atoms_Å": {"O": [1.94, 1.97, 1.97, 1.98, 2.04, 2.07]}, "largest_move_of_a_host_atom_Å": 0.61, "the_cell's_moment_μB": 2, "moment_on_the_guest_μB": 1.8, "highest_filled_orbital": {"eV": 2.74, "percent_on_the_guest": 58}, "lowest_empty_orbital": {"eV": 5.05, "percent_on_the_guest": 29}}, "+1": {"is_settled": false, "nearest_atoms_Å": {"O": [1.95, 1.99, 2.03, 2.04, 2.1, 2.16]}, "largest_move_of_a_host_atom_Å": 0.43, "the_cell's_moment_μB": 1, "moment_on_the_guest_μB": 1.0, "highest_filled_orbital": {"eV": 2.93, "percent_on_the_guest": 60}, "lowest_empty_orbital": {"eV": 5.45, "percent_on_the_guest": 12}}, "-1": {"is_settled": false, "nearest_atoms_Å": {"O": [1.95, 2.02, 2.03, 2.03, 2.06]}, "largest_move_of_a_host_atom_Å": 0.36, "the_cell's_moment_μB": 1, "moment_on_the_guest_μB": 1.14, "highest_filled_orbital": {"eV": 3.46, "percent_on_the_guest": 28}, "lowest_empty_orbital": {"eV": 5.35, "percent_on_the_guest": 14}}, "-2": {"is_settled": false, "nearest_atoms_Å": {"O": [2.0, 2.02, 2.05, 2.05, 2.08], "Zr": [2.44, 2.48]}, "largest_move_of_a_host_atom_Å": 0.43, "the_cell's_moment_μB": 0, "highest_filled_orbital": {"eV": 3.58, "percent_on_the_guest": 56}, "lowest_empty_orbital": {"eV": 5.58, "percent_on_the_guest": 1}}}}, "DD-RSH-CAM": {"moments_and_shares": "Hirshfeld's and Voronoi's, in our DFT code", "by_charge": {"+6": {"is_settled": false, "nearest_atoms_Å": {"O": [1.81, 1.84, 1.86, 1.88, 1.89, 1.92]}, "largest_move_of_a_host_atom_Å": 0.83, "the_cell's_moment_μB": 2, "moment_on_the_guest_μB": 1.84, "highest_filled_orbital": {"eV": -0.15, "percent_on_the_guest": 0}, "lowest_empty_orbital": {"eV": 3.48, "percent_on_the_guest": 0}}, "+4": {"is_settled": false, "nearest_atoms_Å": {"O": [1.8, 1.84, 1.87, 1.87, 1.92, 1.93]}, "largest_move_of_a_host_atom_Å": 0.8, "the_cell's_moment_μB": 2, "moment_on_the_guest_μB": 1.84, "highest_filled_orbital": {"eV": -0.1, "percent_on_the_guest": 0}, "lowest_empty_orbital": {"eV": 3.79, "percent_on_the_guest": 69}}, "+3": {"is_settled": false, "nearest_atoms_Å": {"O": [1.9, 1.93, 1.94, 1.95, 1.95, 1.97]}, "largest_move_of_a_host_atom_Å": 0.76, "the_cell's_moment_μB": 3, "moment_on_the_guest_μB": 2.65, "highest_filled_orbital": {"eV": -0.06, "percent_on_the_guest": 7}, "lowest_empty_orbital": {"eV": 6.26, "percent_on_the_guest": 19}}, "+2": {"is_settled": false, "nearest_atoms_Å": {"O": [1.92, 1.93, 1.97, 1.99, 2.23]}, "largest_move_of_a_host_atom_Å": 0.39, "the_cell's_moment_μB": 4, "moment_on_the_guest_μB": 3.35, "highest_filled_orbital": {"eV": 1.76, "percent_on_the_guest": 58}, "lowest_empty_orbital": {"eV": 6.09, "percent_on_the_guest": 16}}, "+1": {"is_settled": false, "nearest_atoms_Å": {"O": [1.94, 1.95, 1.97, 1.98, 2.15]}, "largest_move_of_a_host_atom_Å": 0.36, "the_cell's_moment_μB": 3, "moment_on_the_guest_μB": 3.08, "highest_filled_orbital": {"eV": 4.14, "percent_on_the_guest": 21}, "lowest_empty_orbital": {"eV": 6.26, "percent_on_the_guest": 11}}, "0": {"is_settled": false, "nearest_atoms_Å": {"O": [1.94, 1.96, 1.97, 1.97, 2.11]}, "the_cell's_moment_μB": 2, "moment_on_the_guest_μB": 2.78, "highest_filled_orbital": {"eV": 4.22, "percent_on_the_guest": 16}, "lowest_empty_orbital": {"eV": 6.31, "percent_on_the_guest": 11}}, "-1": {"is_settled": false, "nearest_atoms_Å": {"O": [1.95, 2.0, 2.02, 2.02, 2.05]}, "largest_move_of_a_host_atom_Å": 0.35, "the_cell's_moment_μB": 1, "moment_on_the_guest_μB": 1.88, "highest_filled_orbital": {"eV": 4.26, "percent_on_the_guest": 35}, "lowest_empty_orbital": {"eV": 6.29, "percent_on_the_guest": 10}}, "-2": {"is_settled": false, "nearest_atoms_Å": {"O": [1.98, 2.0, 2.03, 2.06, 2.06], "Zr": [2.46]}, "the_cell's_moment_μB": 0, "moment_on_the_guest_μB": 1.68, "highest_filled_orbital": {"eV": 4.84, "percent_on_the_guest": 20}, "lowest_empty_orbital": {"eV": 6.51, "percent_on_the_guest": 1}}}}}, "structure": {"host": {"relaxed_in": "r²SCAN", "relaxed_by": "our DFT code", "cell": {"a": 5.286, "b": 5.072, "c": 5.097}, "sites": [["Zr", "4a", 0.0306, 0.2335, 0], ["O", "4a", 0.1342, 0.4323, 0.3583], ["O", "4a", 0.2294, 0.9637, 0.7512]], "starting_structure": "a calculated one from the Materials Project"}, "defect_in_r²SCAN": {"supercell_vectors_Å": [[10.572, 0.0, 0.0], [5.286, -10.144, 0.0], [5.286, 0.0, -10.195]], "the_16_nearest_atoms_from_the_guest_by_charge_Å": {"+6, not settled": [["O", 1.01, -0.98, 1.02], ["O", 1.1, 1.21, -0.81], ["O", -1.37, 0.78, -0.98], ["O", 0.39, -1.18, -1.39], ["O", -0.18, 1.32, 1.32], ["O", -1.39, -1.07, 0.78], ["Zr", 2.65, -0.27, -0.29], ["Zr", -0.66, 2.71, -0.31], ["Zr", -0.86, -0.1, 2.73], ["Zr", -0.66, -2.83, -0.29], ["Zr", -0.95, -0.3, -2.92], ["O", -2.19, -1.64, -1.54], ["O", -2.73, 0.83, 1.61], ["Zr", -3.26, -0.27, -0.28], ["O", 2.88, 0.89, 1.46], ["Zr", 1.83, 2.46, 2.26]], "+5, not settled": [["O", 0.39, -1.06, -1.37], ["O", 0.08, 1.27, 1.25], ["O", -1.28, -0.99, 0.81], ["O", 1.16, -1.11, 0.93], ["O", -1.3, 0.9, -0.97], ["O", 1.24, 1.33, -0.85], ["Zr", 2.72, -0.09, -0.17], ["Zr", -0.52, 2.77, -0.29], ["Zr", -0.57, -2.81, -0.13], ["Zr", -0.82, 0.08, 2.78], ["O", -2.15, -1.49, -1.49], ["Zr", -0.92, -0.18, -2.9], ["O", -2.5, 0.93, 1.68], ["Zr", -3.18, -0.12, -0.18], ["O", 2.89, 0.97, 1.59], ["O", 1.23, -3.48, -0.95]], "+4, not settled": [["O", -1.29, 0.84, -0.96], ["O", 0.06, 1.28, 1.34], ["O", 0.41, -1.19, -1.38], ["O", 1.14, -1.16, 0.98], ["O", -1.32, -1.12, 0.87], ["O", 1.24, 1.29, -0.84], ["Zr", 2.68, -0.2, -0.17], ["Zr", -0.5, 2.72, -0.26], ["Zr", -0.8, -0.04, 2.73], ["Zr", -0.53, -2.82, -0.16], ["Zr", -0.88, -0.28, -2.88], ["O", -2.14, -1.56, -1.48], ["O", -2.53, 0.84, 1.7], ["Zr", -3.15, -0.21, -0.14], ["O", 2.9, 0.88, 1.59], ["O", 0.09, 1.41, -3.5]], "+3, not settled": [["O", -1.34, 0.89, -1.0], ["O", 0.43, -1.23, -1.43], ["O", 1.14, -1.2, 1.0], ["O", 0.03, 1.37, 1.4], ["O", -1.34, -1.13, 0.88], ["O", 1.25, 1.3, -0.84], ["Zr", 2.63, -0.22, -0.17], ["Zr", -0.52, 2.7, -0.25], ["Zr", -0.79, -0.03, 2.69], ["Zr", -0.5, -2.78, -0.17], ["Zr", -0.87, -0.27, -2.85], ["O", -2.13, -1.57, -1.47], ["Zr", -3.13, -0.2, -0.15], ["O", -2.56, 0.83, 1.7], ["O", 2.87, 0.87, 1.59], ["O", 0.08, 1.42, -3.5]], "+2, not settled": [["O", -1.35, 0.85, -1.06], ["O", 1.08, -1.28, 1.01], ["O", 0.54, -1.22, -1.47], ["O", 0.05, 1.36, 1.46], ["O", 1.26, 1.34, -0.87], ["O", -1.42, -1.26, 0.89], ["Zr", 2.5, -0.29, -0.24], ["Zr", -0.46, 2.61, -0.28], ["Zr", -0.81, -0.14, 2.6], ["Zr", -0.43, -2.74, -0.23], ["Zr", -0.83, -0.29, -2.88], ["O", -2.06, -1.61, -1.51], ["Zr", -3.1, -0.24, -0.2], ["O", -2.57, 0.77, 1.67], ["O", 2.84, 0.79, 1.57], ["O", 0.11, 1.41, -3.52]], "+1, not settled": [["O", -1.33, 0.88, -1.12], ["O", 1.07, -1.3, 1.04], ["O", 0.62, -1.23, -1.48], ["O", 0.15, 1.4, 1.46], ["O", 1.29, 1.35, -0.95], ["O", -1.45, -1.35, 0.89], ["Zr", 2.47, -0.28, -0.22], ["Zr", -0.69, -0.22, 2.47], ["Zr", -0.39, 2.59, -0.28], ["Zr", -0.35, -2.73, -0.24], ["O", -1.99, -1.6, -1.54], ["Zr", -0.74, -0.27, -2.87], ["Zr", -3.03, -0.24, -0.23], ["O", -2.48, 0.77, 1.61], ["O", 2.89, 0.78, 1.57], ["O", 0.18, 1.41, -3.56]], "0, not settled": [["O", -1.38, 0.83, -1.1], ["O", 0.87, -1.38, 1.12], ["O", 0.1, 1.29, 1.55], ["O", 0.61, -1.3, -1.41], ["O", 1.33, 1.33, -0.89], ["Zr", 2.42, -0.38, -0.13], ["Zr", -0.43, 2.51, -0.2], ["Zr", -0.79, -0.43, 2.44], ["Zr", -0.43, -2.76, -0.13], ["O", -1.86, -1.87, 1.18], ["Zr", -0.77, -0.36, -2.81], ["O", -1.98, -1.69, -1.44], ["Zr", -3.03, -0.36, -0.13], ["O", -2.54, 0.62, 1.68], ["O", 2.82, 0.64, 1.68], ["O", 0.16, 1.32, -3.48]], "-1, not settled": [["O", -1.38, 0.82, -1.12], ["O", 0.86, -1.39, 1.15], ["O", 0.1, 1.25, 1.58], ["O", 0.65, -1.31, -1.4], ["O", 1.35, 1.31, -0.87], ["Zr", 2.41, -0.42, -0.11], ["Zr", -0.43, 2.47, -0.15], ["Zr", -0.82, -0.49, 2.42], ["Zr", -0.45, -2.7, -0.08], ["Zr", -0.77, -0.39, -2.78], ["Zr", -2.9, -0.41, -0.05], ["O", -1.97, -1.76, -1.44], ["O", -1.95, -2.03, 1.27], ["O", -2.56, 0.57, 1.77], ["O", 2.81, 0.59, 1.71], ["O", 0.18, 1.28, -3.45]], "-2, not settled": [["O", 0.86, -1.38, 1.17], ["O", -1.39, 0.87, -1.15], ["O", 0.7, -1.31, -1.39], ["O", 1.35, 1.31, -0.84], ["O", 0.16, 1.27, 1.62], ["Zr", 2.4, -0.41, -0.08], ["Zr", -0.44, 2.45, -0.11], ["Zr", -0.81, -0.45, 2.42], ["Zr", -0.45, -2.67, -0.07], ["Zr", -0.75, -0.39, -2.69], ["Zr", -2.82, -0.4, -0.01], ["O", -1.99, -1.8, -1.43], ["O", -1.94, -2.01, 1.29], ["O", -2.57, 0.6, 1.83], ["O", 2.83, 0.6, 1.74], ["O", 0.18, 1.28, -3.43]]}}}, "notes": {"on all the methods": ["Charges from +6 to −2 were calculated, in a supercell of 96 atoms whose images lie 10.6 Å apart. There, at one mean-value k-point, away from Γ, VASP relaxed 64 defect structures with PBEsol, and then, with r²SCAN, the best at each charge that the defect held. A relaxation stops, often at its first step in the second functional, once it is predicted to gain under 4 meV more in the first or 8 meV in the second (16 after its first step), and that gain is counted. One that runs out of steps may have up to 50 meV left. The size correction (after Kumagai and Oba) uses a static permittivity of 22 to 28 by axis.", "Only its likeliest places were calculated, so a lower one may have been missed.", "A guest that takes a host atom's site, and leaves that atom between the others, can count as this defect too, but the search often misses such forms. The values aren't compared with those of the two as separate defects, which may cost less.", "Only the nearest neighbours are listed, so longer bonds may be left out.", "Every value leaves out spin–orbit coupling, which in r²SCAN hardly changes the host's gap.", "The host was relaxed with its symmetry kept. On a coarser k-mesh that both codes took, VASP's gap with the supercell's PAW files differs from our DFT code's in HSE06 by +0.004 eV (+0.1%), and in DD-RSH-CAM by +0.013 eV (+0.2%).", "DD-RSH-CAM's share of exact exchange comes from the electronic permittivity in r²SCAN, and wasn't made self-consistent. Fitted to the screening in the random-phase approximation on r²SCAN's bands, its inverse range is 1.49 Å⁻¹.", "The search can miss a lower structure. In the quickest 59 settled defects of a random sample, twelve further random starting structures at each charge that they held lowered the least energy at some Fermi level by over 0.1 eV in 8, in r²SCAN's first supercell, and by up to 1.3 eV (26% of that gap). This record's search had no such random structures.", "To scale any error here, 0.1 eV is 1.8% of this crystal's gap in HSE06. The tests and other runs of ours that the methods' notes cite mostly used earlier builds of the programs."], "on r²SCAN": ["The band edges are HSE06's, by our DFT code, 5.5 eV apart, with the top placed by VASP. Aligned by the mean electrostatic potential, HSE06's valence-band top lies 0.73 eV below r²SCAN's, and its conduction-band bottom 0.38 eV above r²SCAN's, whose gap is 4.39 eV with the supercell's settings. Unless it is said below, a deep level stays put while those edges move, so its depth changes by that edge's shift.", "The defect's levels aren't settled, since at a charge of +6 a rearrangement reached the far half of the cell. Started from the same rearrangement, the perfect supercell gains nothing that matters in PBEsol, so the rearrangement is the defect's own, and reaches too far for this cell.", "The study goes on without counting those runs of the defect, so none of the numbers below is settled. As the Fermi level rises through the gap, the defect's charge goes from +6 to +5, then +4, then +3, then +2, then +1, then 0, then −1, then −2. (+6/+5) lies 0.18 eV above the valence-band top and 5.32 eV below the conduction-band bottom. (+5/+4) lies 0.64 eV above the valence-band top and 4.86 eV below the conduction-band bottom. (+4/+3) lies 1.20 eV above the valence-band top and 4.30 eV below the conduction-band bottom. (+3/+2) lies 3.52 eV above the valence-band top and 1.97 eV below the conduction-band bottom. (+2/+1) lies 3.70 eV above the valence-band top and 1.80 eV below the conduction-band bottom. (+1/0) lies 4.28 eV above the valence-band top and 1.22 eV below the conduction-band bottom. (0/−1) lies 4.29 eV above the valence-band top and 1.21 eV below the conduction-band bottom. (−1/−2) lies 4.75 eV above the valence-band top and 0.75 eV below the conduction-band bottom. But one of the defect's orbitals is on the border between those that move with their band edge and those that don't, which leaves its level (+6/+5) unsettled.", "At a charge of +4, with two unpaired electrons and 91% of the atoms' spin on one Cr, it has 6 O at 1.82 to 1.98 Å, and one O atom has moved 0.8 Å towards it. At a charge of +3, with three unpaired electrons and 92% of the atoms' spin on one Cr, it has 6 O at 1.89 to 1.99 Å, and one O atom has moved 0.7 Å towards it. At a charge of +5, with one unpaired electron and 79% of the atoms' spin on one Cr, it has 6 O at 1.77 to 2.01 Å, and one O atom has moved 0.8 Å towards it. At a charge of +2, with two unpaired electrons and 90% of the atoms' spin on one Cr, it has 6 O at 1.91 to 2.09 Å. At a charge of +6, with two unpaired electrons and 71% of the atoms' spin on one Cr and one O, it has 6 O at 1.74 to 1.92 Å, and one O atom has moved 0.8 Å towards it.", "Where the energy is below zero, the defect would form until it had moved the Fermi level.", "At a charge of +2 the defect can capture a hole from the valence-band top, which frees 3.52 eV. Its luminescence isn't settled, since its levels aren't, so these numbers are only for information. The atoms then move, by 3.4 amu^½ Å in mass-weighted distance, and give 0.94 eV to phonons, so the emission peaks at 2.58 eV. Of that relaxation, 0.36 eV is the correction for the cell's size, mostly for the ions' polarisation beyond it. The motion and its forces are only those within the cell. By the forces that set off that motion, the phonons' mean energy is 62 meV, and so the Huang–Rhys factor is 15. That makes the band 0.57 eV wide at half its height in the cold, and 0.63 eV at 300 K. The two states' parabolas cross 1.8 eV up, which is the classical barrier to capture without light. Any error in HSE06's gap passes into these energies.", "At a charge of +6 at least one starting structure didn't settle, or moved atoms too far out for this cell, and is left out. Where Cr has a partly filled d or f shell, its levels are less sure, since r²SCAN misplaces such a shell. The spin isn't settled, since with four unpaired electrons the charge of +2 lies only about 0.14 eV higher than with two; and with three unpaired electrons the charge of +1 lies only about 0.15 eV higher than with one. That near the valence-band top, and at so high a charge, (+6/+5) may not lie in the gap at all, given the error of the correction for the cell's size. At a charge of +6 the correction for the cell's size is 3.2 eV. It takes the charge as a point, and hasn't been tested here at so high a charge, so what rests on that state is less sure than usual.", "These further numbers aren't settled. Another state at a charge of +6 isn't counted, since a rearrangement reached the far half of the cell. If it is counted, then by r²SCAN's own states, at +6, +5, +4, +3, +2, +1, 0, −1 and −2, (+6/+4) lies 0.98 eV above the valence-band top.", "The chemical potentials rest on energies at 0 K in r²SCAN, by our DFT code, of the elements, the host and any competing phases, each relaxed within its symmetry and searched for lower magnetic states in small cells. Those phases were picked from lists of known and predicted crystals by earlier calculations and learned potentials' estimates, so one may have been missed. Unmeasured cells that seem to be only the host with a little of the guest weren't counted."], "on HSE06": ["The defect's levels aren't settled, since at a charge of +6 a rearrangement reached the far half of the cell. Started from the same rearrangement, the perfect supercell gains nothing that matters in PBEsol, so the rearrangement is the defect's own, and reaches too far for this cell. The study goes on without counting those runs of the defect, so none of the numbers below is settled.", "Our DFT code then relaxed the perfect cell and 19 of the defect's structures in HSE06, on the same lattice. The perfect cell's atoms moved by up to 0.02 Å, which gained 0.05 eV, and the defect's structures were given the same moves beforehand. The valence-band top and the gap of 5.53 eV are HSE06's by our DFT code for the crystal's own cell, whose atoms were relaxed likewise, but on a k-mesh and with its symmetry kept. That widened the gap by 0.03 eV.", "At each structure's end our DFT code searched for a lower electronic state, with the net spin free. The atoms were held in that search, so it can miss a state that is lower only once they have moved. For the states that count it found none more than 0.03 eV lower.", "At a charge of +6 the defect was also relaxed from the structure and spin that it has in DD-RSH-CAM, which gave no clearly lower state that it holds tightly. At a charge of +4 the defect was also relaxed from the structure and spin that it has in DD-RSH-CAM, which gave the state that counts, whose gain on relaxing is from there. At a charge of +3 the defect was also relaxed from the structure and spin that it has in DD-RSH-CAM, which gave the state that counts, whose gain on relaxing is from there. At a charge of +2 the defect was also relaxed from the structure and spin that it has in DD-RSH-CAM, which gave no clearly lower state that it holds tightly. At a charge of +1 the defect was also relaxed from the structure and spin that it has in DD-RSH-CAM, which gave no clearly lower state that it holds tightly. At a charge of −2 the defect was also relaxed from the structure and spin that it has in DD-RSH-CAM, which gave no clearly lower state that it holds tightly.", "As the Fermi level rises through the gap, the defect's charge goes from +6 to +4, then +3, then +2, then +1, then −1, then −2. (+6/+4) lies 0.34 eV above the valence-band top and 5.19 eV below the conduction-band bottom. It takes more than one electron at once (negative U), and there the charge +5 lies 0.29 eV higher. (+4/+3) lies 0.90 eV above the valence-band top and 4.63 eV below the conduction-band bottom. (+3/+2) lies 3.71 eV above the valence-band top and 1.81 eV below the conduction-band bottom. (+2/+1) lies 3.98 eV above the valence-band top and 1.55 eV below the conduction-band bottom. (+1/−1) lies 4.51 eV above the valence-band top and 1.02 eV below the conduction-band bottom. It takes more than one electron at once, but there the charge 0 lies 0.10 eV higher, so near that a negative U isn't shown. (−1/−2) lies 4.99 eV above the valence-band top and 0.54 eV below the conduction-band bottom.", "Counting from the valence-band top, the study from r²SCAN's energies, in HSE06's gap of 5.50 eV on r²SCAN's structure, has (+6/+5) at 0.18 eV; (+5/+4) at 0.64 eV; (+4/+3) at 1.20 eV; (+3/+2) at 3.52 eV; (+2/+1) at 3.70 eV; (+1/0) at 4.28 eV; (0/−1) at 4.29 eV; (−1/−2) at 4.75 eV.", "At a charge of +4, with two unpaired electrons and 88% of the atoms' spin on one Cr, it has 6 O at 1.83 to 1.94 Å, and one O atom has moved 0.8 Å towards it. At a charge of +3, with three unpaired electrons and 86% of the atoms' spin on one Cr, it has 6 O at 1.91 to 1.97 Å, and one O atom has moved 0.8 Å towards it. At a charge of +6, with two unpaired electrons and 79% of the atoms' spin on one Cr and one O, it has 6 O at 1.67 to 1.93 Å, and one O atom has moved 0.9 Å towards it. At a charge of +2, with two unpaired electrons and 85% of the atoms' spin on one Cr, it has 6 O at 1.94 to 2.07 Å. At a charge of +1, with one unpaired electron and 82% of the atoms' spin on one Cr, it has 6 O at 1.95 to 2.16 Å.", "The defect's own relaxation in HSE06 gained 0.35 eV at +6, 0.08 eV at +5, 0.11 eV at +4, 0.10 eV at +3, 0.06 eV at +2, 0.02 eV at +1, 0.02 eV at 0, 0.02 eV at −1 and 0.03 eV at −2.", "At a charge of +2 the defect can capture a hole from the valence-band top, which frees 3.71 eV. Its luminescence isn't settled, since its levels aren't, so these numbers are only for information. The atoms then move, by 5.3 amu^½ Å in mass-weighted distance, and give 1.15 eV to phonons, so the emission peaks at 2.56 eV. Of that relaxation, 0.42 eV is the correction for the cell's size, mostly for the ions' polarisation beyond it. The motion and its forces are only those within the cell. By the forces that set off that motion, the phonons' mean energy is 65 meV, and so the Huang–Rhys factor is 18. That makes the band 0.64 eV wide at half its height in the cold, and 0.70 eV at 300 K. The two states' parabolas cross 1.4 eV up, which is the classical barrier to capture without light. Any error in HSE06's gap passes into these energies.", "At a charge of +6 at least one starting structure didn't settle, or moved atoms too far out for this cell, and is left out. Where Cr has a partly filled d or f shell, its levels are less sure, since its starting structures and spins come from semilocal functionals, and a hybrid too can misplace such a shell. At a charge of +6 the correction for the cell's size is 1.9 eV. It takes the charge as a point, and hasn't been tested here at so high a charge, so what rests on that state is less sure than usual.", "These further numbers aren't settled. Another state at a charge of +6 isn't counted, since a rearrangement reached the far half of the cell before the hybrid's own relaxation. If it is counted, then by HSE06's own states, at +6, +5, +4, +3, +2, +1, 0, −1 and −2, (+6/+4) lies 0.38 eV above the valence-band top."], "on DD-RSH-CAM": ["The defect's levels aren't settled, since at a charge of +6 a rearrangement reached the far half of the cell. Started from the same rearrangement, the perfect supercell gains nothing that matters in PBEsol, so the rearrangement is the defect's own, and reaches too far for this cell. The study goes on without counting those runs of the defect, so none of the numbers below is settled.", "Our DFT code then relaxed the perfect cell and 17 of the defect's structures in DD-RSH-CAM, on the same lattice. The perfect cell's atoms moved by up to 0.06 Å, which gained 0.20 eV, and the defect's structures were given the same moves beforehand. The valence-band top and the gap of 6.48 eV are DD-RSH-CAM's by our DFT code for the crystal's own cell, whose atoms were relaxed likewise, but on a k-mesh and with its symmetry kept. That widened the gap by 0.08 eV. DD-RSH-CAM's share of exact exchange falls from 100% at short range to 20% at long range, which is the inverse of the crystal's electronic permittivity, and is half way between at 0.3 Å. Where a band edge is made of d levels whose shell isn't full, DD-RSH-CAM's gap can be far too wide: by 1 to 3 eV in the monoxides from MnO to NiO (Liu et al., 2020, J. Phys.: Condens. Matter 32, 015502). In our tests it is 0.7 eV too wide in TiO₂, whose shell is empty, and in LiCoO₂, whose cobalt has no moment, it is 6.5 eV where HSE06 gives 4.2.", "At each structure's end our DFT code searched for a lower electronic state, with the net spin free. The atoms were held in that search, so it can miss a state that is lower only once they have moved. At a charge of −2 the state that counts is that search's, with opposed moments and no net spin, and lies 0.26 eV below the state with no net spin from which the search began, which is part of its gain on relaxing.", "At a charge of +6 the defect was also relaxed from the structure and spin that it has in HSE06, which gave no clearly lower state that it holds tightly. At a charge of +4 the defect was also relaxed from the structure and spin that it has in HSE06, which gave no clearly lower state that it holds tightly. At a charge of +3 the defect was also relaxed from the structure and spin that it has in HSE06, which gave no clearly lower state that it holds tightly. At a charge of −2 the defect was also relaxed from the structure and spin that it has in HSE06, which gave no clearly lower state that it holds tightly.", "As the Fermi level rises through the gap, the defect's charge goes from +6 to +4, then +3, then +2, then +1, then 0, then −1, then −2. (+6/+4) lies 0.88 eV above the valence-band top and 5.60 eV below the conduction-band bottom. It takes more than one electron at once (negative U), and there the charge +5 lies 0.88 eV higher. (+4/+3) lies 0.99 eV above the valence-band top and 5.49 eV below the conduction-band bottom. (+3/+2) lies 4.67 eV above the valence-band top and 1.81 eV below the conduction-band bottom. (+2/+1) lies 5.02 eV above the valence-band top and 1.45 eV below the conduction-band bottom. (+1/0) lies 5.28 eV above the valence-band top and 1.20 eV below the conduction-band bottom. (0/−1) lies 5.54 eV above the valence-band top and 0.93 eV below the conduction-band bottom. (−1/−2) lies 5.83 eV above the valence-band top and 0.65 eV below the conduction-band bottom.", "Counting from the valence-band top, the study from r²SCAN's energies, in HSE06's gap of 5.5 eV, has (+6/+5) at 0.18 eV; (+5/+4) at 0.64 eV; (+4/+3) at 1.20 eV; (+3/+2) at 3.52 eV; (+2/+1) at 3.70 eV; (+1/0) at 4.28 eV; (0/−1) at 4.29 eV; (−1/−2) at 4.75 eV. That puts (+6/+5) 5.32 eV, (+5/+4) 4.86 eV, (+4/+3) 4.30 eV, (+3/+2) 1.97 eV, (+2/+1) 1.80 eV, (+1/0) 1.22 eV, (0/−1) 1.21 eV and (−1/−2) 0.75 eV below HSE06's conduction-band bottom.", "At a charge of +4, with two unpaired electrons and 91% of the atoms' spin on one Cr, it has 6 O at 1.80 to 1.93 Å, and one O atom has moved 0.8 Å towards it. At a charge of +3, with three unpaired electrons and 89% of the atoms' spin on one Cr, it has 6 O at 1.90 to 1.97 Å, and one O atom has moved 0.8 Å towards it. At a charge of +6, with two unpaired electrons and 89% of the atoms' spin on one Cr and two O, it has 6 O at 1.81 to 1.92 Å, and one O atom has moved 0.8 Å towards it. At a charge of +2, with four unpaired electrons and 84% of the atoms' spin on one Cr, it has 5 O at 1.92 to 2.23 Å. At a charge of +1, with three unpaired electrons and 76% of the atoms' spin on one Cr, it has 5 O at 1.94 to 2.15 Å.", "The defect's own relaxation in DD-RSH-CAM gained 1.22 eV at +6, 0.31 eV at +5, 0.25 eV at +4, 0.24 eV at +3, 0.23 eV at +2, 0.26 eV at +1, 0.43 eV at 0, 0.12 eV at −1 and 0.37 eV at −2.", "At a charge of +2 the defect can capture a hole from the valence-band top, which frees 4.67 eV. Its luminescence isn't settled, since its levels aren't, so these numbers are only for information. The atoms then move, by 6.8 amu^½ Å in mass-weighted distance, and give 2.40 eV to phonons, so the emission peaks at 2.27 eV. Of that relaxation, 0.50 eV is the correction for the cell's size, mostly for the ions' polarisation beyond it. The motion and its forces are only those within the cell. By the forces that set off that motion, the phonons' mean energy is 51 meV, and so the Huang–Rhys factor is 47. That makes the band 0.82 eV wide at half its height in the cold, and 0.95 eV at 300 K. The two states' parabolas cross 0.54 eV up, which is the classical barrier to capture without light. Any error in DD-RSH-CAM's gap passes into these energies.", "At a charge of +6 at least one starting structure didn't settle, or moved atoms too far out for this cell, and is left out. Where Cr has a partly filled d or f shell, its levels are less sure, since its starting structures and spins come from semilocal functionals, and a hybrid too can misplace such a shell. At a charge of +6 the correction for the cell's size is 2.1 eV. It takes the charge as a point, and hasn't been tested here at so high a charge, so what rests on that state is less sure than usual.", "These further numbers aren't settled. Another state at a charge of +6 isn't counted, since a rearrangement reached the far half of the cell before the hybrid's own relaxation. If it is counted, then by DD-RSH-CAM's own states, at +6, +5, +4, +3, +2, +1, 0, −1 and −2, the uncounted state at a charge of +6 misses being stable by 1.33 eV."]}, "run_times": ["HSE06 single point, with a search for lower states, in our DFT code, 2 runs (96 to 97 atoms): 491 to 512 s each on 8 vCPUs (AMD EPYC).", "HSE06 relaxation, with a search for lower states, in our DFT code, 21 runs (96 to 97 atoms): 405 to 8,262 s each on 8 vCPUs (AMD EPYC, Intel Xeon).", "HSE06 band edges of the host in our DFT code (12 atoms): 16 s on 16 vCPUs (AMD EPYC).", "HSE06 relaxation of the host's own cell in our DFT code (12 atoms): 37 s on 8 vCPUs (AMD EPYC).", "HSE06 band edges of the host in our DFT code (12 atoms): 73 s on 8 vCPUs (Intel Xeon).", "DD-RSH-CAM single point, with a search for lower states, in our DFT code, 2 runs (96 to 97 atoms): 825 to 3,003 s each on 8 vCPUs (AMD EPYC, Intel Xeon).", "DD-RSH-CAM relaxation, with a search for lower states, in our DFT code, 19 runs (96 to 97 atoms): 855 to 16,189 s each on 8 vCPUs (AMD EPYC, Intel Xeon).", "DD-RSH-CAM band edges of the host in our DFT code (12 atoms): 26 s on 16 vCPUs (AMD EPYC).", "DD-RSH-CAM relaxation of the host's own cell in our DFT code (12 atoms): 79 s on 8 vCPUs (AMD EPYC).", "DD-RSH-CAM band edges of the host in our DFT code (12 atoms): 36 s on 8 vCPUs (AMD EPYC)."]}